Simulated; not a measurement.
{"formula": "Ni8AlGe2", "space_group": "Immm", "property": "relaxed structure and formation energy", "method": {"name": "r²SCAN", "program": "dft", "known_error": "On alloys and other crystals with few anions or none in our tests, it missed measured formation enthalpies by 0.05 eV per atom and volumes by 1.5% on average. Its competing phases and elements may have used any of our builds. Put on one zero, their energies agreed within 0.13 meV per atom in nine of ten, but about one magnetic run in fifty ended in another state."}, "notes": ["A learned potential took the relaxation's first steps, and DFT finished it. No distortion of lower symmetry was looked for, except any that an order of spins or orbitals brings, so the crystal may be unstable against one.", "The hull is built from a list of measured and predicted phases of these elements, in the same method. Most of those were relaxed by a learned potential and then loosely by DFT, which in a few left the potential's cell as it was.", "In our tests the cohesive energies of 22 transition metals missed by 0.4 eV per atom on average, and a compound carries its elements' errors in proportion.", "The states at the Fermi level are averaged over about 0.1 eV.", "A label such as Ni1 counts that element's sites, in the structure's order.", "The formation energy is relative to ferromagnetic fcc Ni, fcc Al and diamond Ge.", "Our list of phases has no other structure of this formula, so none was compared."], "structure": {"cell": {"a": 3.662, "b": 6.38, "c": 10.876}, "sites": [["Ni", "4g", 0, 0.2854, 0], ["Ni", "4i", 0, 0, 0.153], ["Ni", "8l", 0, 0.2325, 0.3364], ["Al", "2b", 0, 0.5, 0.5], ["Ge", "4j", 0.5, 0, 0.3208]], "relaxed_in": "r²SCAN", "before_relaxation": {"source": "a calculated one from the Alexandria database", "space_group": "Immm", "cell": {"a": 3.714, "b": 6.458, "c": 10.96}, "sites": [["Ni", "4g", 0, 0.2877, 0], ["Ni", "4i", 0, 0, 0.152], ["Ni", "8l", 0, 0.2311, 0.3374], ["Al", "2b", 0, 0.5, 0.5], ["Ge", "4j", 0.5, 0, 0.3191]]}}, "values": {"formation_energy_eV_per_atom": -0.27, "energy_above_hull_meV_per_atom": 48, "cohesive_energy_eV_per_atom": 4.69, "band_gap_eV": 0.0, "states_at_fermi_level_per_eV_per_atom": 0.51, "unenhanced_sommerfeld_coefficient_mJ_per_K2_per_mol_of_atoms": 1.19, "density_g_per_cm3": 8.39, "volume_Å3_per_atom": 11.55, "magnetic_order": "none", "dimensions_of_bonding": 3, "is_polar": false, "nearest_neighbours_Å": {"Ni–Ge": 2.36, "Ni–Al": 2.47, "Ni–Ni": 2.47}, "neighbours": {"Ni1": "2 Ge at 2.38 Å, 7 Ni (2 at 2.47, 4 at 2.56 and 1 at 2.74 Å) and 2 Al at 2.58 Å", "Ni2": "8 Ni (2 at 2.47, 2 at 2.49 and 4 at 2.51 Å), 2 Al at 2.47 Å and 2 Ge at 2.58 Å [cuboctahedron]", "Ni3": "3 Ge (2 at 2.36 and 1 at 2.42 Å), 1 Al at 2.47 Å and 8 Ni (7 at 2.49 to 2.63 and 1 at 2.97 Å)", "Al": "12 Ni (8 at 2.47 and 4 at 2.58 Å) [cuboctahedron]", "Ge": "10 Ni at 2.36 to 2.58 Å"}, "shortest_distances_of_other_pairs_Å": {"Al–Ge": 3.49, "Al–Al": 3.66, "Ge–Ge": 3.66}, "lowest_mixture_of_other_formulas": [{"formula": "Ni15AlGe4", "space_group": "P4/mmm", "share_of_atoms": 0.455, "formation_energy_eV_per_atom": -0.281, "structure_is_from": "Alexandria"}, {"formula": "Ni3Ge", "space_group": "Pm-3m", "share_of_atoms": 0.364, "formation_energy_eV_per_atom": -0.244, "structure_is_from": "the Materials Project"}, {"formula": "Ni5Al3", "space_group": "Cmmm", "share_of_atoms": 0.182, "formation_energy_eV_per_atom": -0.559, "structure_is_from": "the Materials Project"}], "energy_above_that_mixture_meV_per_atom": 48}, "notes_on_the_results": {"notes": ["The relaxed crystal is itself among the listed phases, one from Alexandria.", "No lower state came from starting with parallel or opposed spins."]}, "run_times": {"relaxation_and_ground_state": ["The learned potential PET-OMat, first guess at the structure, which DFT may not use (11 atoms): 7 s on 4 vCPUs (Intel Xeon).", "r²SCAN single point, 8 runs (11 atoms): from 12 s (240 k-points, light settings) to 31 s (800 k-points) on 4 vCPUs (AMD EPYC), summing to 2.4 min.", "r²SCAN single point, 4 runs (spin-polarised, light settings): from 14 s (11 atoms, 240 k-points) to 23 s (22 atoms, 144 k-points) on 16 vCPUs (AMD EPYC), summing to 78 s.", "r²SCAN relaxation, 2 runs (11 atoms, 5 steps): 12 s (300 k-points) and 17 s (800 k-points) on 16 vCPUs (AMD EPYC).", "r²SCAN single point with band energies (11 atoms, 432 k-points, bands at 307 k-points): 16 s on 16 vCPUs (AMD EPYC).", "Together these used 43 vCPU-minutes."]}}